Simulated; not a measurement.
{"material": "amorphous Hf₄₂Zr₃₀Ti₂₈ oxide", "family": "amorphous high-κ oxides", "design": {"base": "Hf", "second": "Zr", "second_percent": 30, "third": "Ti", "third_percent": 28, "fourth": null, "fourth_percent": 0, "nitrogen": 0}, "nominal_atomic_percent": {"Hf": 14.0, "O": 66.67, "Ti": 9.33, "Zr": 10.0}, "method": "One cell of this glass, which learned potentials quenched from the melt and DFT then relaxed. One cell's values scatter about the glass's. Springs kept the hot anions from pairing. So fast a quench leaves more disorder than a real glass has, and the composition may really crystallise or unmix. VASP then calculated the cells in r²SCAN+rVV10 at one k-point, without spin. A cell counts as relaxed if no force is over 0.15 eV/Å. A learned potential proposes how the ions follow a strain or a field, and directions in which it slides are pinned. That can leave one cell's modulus a fifth too high. The moduli are Voigt's averages, an upper bound. Neighbours are counted within 1.32 times the cation's usual distance to its three nearest anions, and their means are over the cations. The mean bond length averages each kind of bond's median. The formation energy is from the elements' crystals and molecules, whose runs had their own cutoff and k-meshes, with no correction. The electrons' responses are plain r²SCAN's. The spectrum is of independent electrons on a finer mesh, with the empty bands raised by HSE06's shift. Tauc's line is fitted where α is 30,000 to 200,000 per cm, and no gap is given where it ends well below the cells' lowest transitions. The index is at 633 nm, from ε∞ in a finite field, with that spectrum's dispersion.", "check_against_measurements": {"summary": "Against measurements on dense films and bulk glasses of oxides and oxynitrides, this method's mean error, and its root-mean-square error in a change, were: density 1% low and 5% (45 cases); Young's modulus 18% low and 21% (29 cases); index 1% high and 3% (34 cases); dielectric constant κ 3% low and 37% (76 cases); Tauc gap 13% low and 23% (31 cases, and 1 with no value). Over amorphous materials of all sorts, they were 1% high and 2% for 50 bond lengths, and 1% high and 13% for 53 coordination numbers. No formation energy or thermal conductivity was compared.", "properties": {"density": {"bar": "met", "least_change_taken_as_resolved": "12%"}, "Young's modulus": {"bar": "missed, with an error in a change of 21% (23% among films), against a bar of 11% and 64% for predicting no change", "least_change_taken_as_resolved": "26%"}, "refractive index": {"bar": "missed, with an error in a change of 4.1% among films, against a bar of 3.5% and 19% for predicting no change", "least_change_taken_as_resolved": "7%"}, "dielectric constant κ": {"bar": "missed, with an error in a change of 37% (45% among films), against a bar of 15% and 90% for predicting no change", "least_change_taken_as_resolved": "57%"}, "Tauc gap": {"bar": "missed, with an error in a change of 23%, against a bar of 9% and 39% for predicting no change", "least_change_taken_as_resolved": "26%"}, "mean bond length": {"bar": "missed, with an error in a change of 2.7% among films, against a bar of 2% and 22% for predicting no change", "least_change_taken_as_resolved": "4%"}, "mean coordination number": {"bar": "missed, with an error in a change of 13% (15% among films), against a bar of 10% and 69% for predicting no change", "least_change_taken_as_resolved": "17%"}}}, "known_limit": "In the comparison with measurements, five of nine films with much La or Zr had a calculated κ of 1.6 to 1.8 times the measured one, though two of LaLuO₃ had a third too little. So a rise in κ that comes from adding either may not be real.", "atoms_in_the_cell": {"Hf": 14, "O": 66, "Ti": 9, "Zr": 10}, "density_g_per_cm3": 7.091, "mean_coordination": 6.485, "mean_bond_length_angstrom": 2.088, "formation_energy_ev_per_atom": -3.608, "failures": ["It gave no elastic constants. They came out unstable, which this method's noise can cause."], "structure_from_the_learned_potential": {"cubic_cell_side_angstrom": 10.501, "positions_angstrom": {"Hf": [[5.916, 6.734, 2.709], [8.322, 8.94, 4.22], [6.93, 10.13, 7.643], [2.998, 1.996, 3.042], [8.58, 5.459, 4.361], [0.3, 3.278, 5.43], [3.582, 10.155, 5.426], [5.627, 10.433, 2.687], [9.971, 9.621, 9.219], [0.842, 9.951, 3.368], [8.022, 2.087, 10.381], [3.298, 5.989, 0.762], [0.679, 4.438, 2.269], [4.193, 8.345, 8.188]], "O": [[2.166, 8.977, 4.504], [2.459, 5.535, 2.649], [1.2, 5.944, 8.37], [6.872, 2.805, 4.141], [8.072, 8.773, 8.734], [7.196, 5.119, 2.827], [5.149, 9.706, 6.726], [3.451, 10.198, 9.073], [10.242, 1.096, 2.571], [3.764, 1.498, 6.576], [5.904, 7.209, 7.751], [8.873, 0.428, 7.632], [0.963, 1.989, 6.755], [3.387, 7.677, 9.947], [4.127, 7.467, 1.923], [9.778, 8.698, 2.864], [6.439, 6.902, 0.451], [7.435, 7.156, 4.124], [6.731, 8.684, 2.342], [0.875, 10.395, 7.898], [10.15, 3.322, 0.636], [10.007, 6.039, 2.846], [8.651, 3.494, 8.863], [7.764, 8.858, 6.201], [1.69, 8.254, 2.121], [4.797, 1.799, 1.783], [3.884, 2.252, 9.274], [6.218, 4.639, 8.206], [4.337, 3.428, 3.908], [8.552, 5.898, 8.178], [3.511, 6.397, 7.18], [6.82, 0.369, 0.822], [2.671, 8.744, 6.89], [9.643, 3.695, 3.627], [8.986, 8.702, 0.459], [1.619, 4.693, 6.243], [1.557, 0.725, 10.205], [1.929, 2.864, 1.54], [3.662, 5.02, 9.522], [4.489, 9.882, 1.036], [4.545, 6.4, 4.293], [2.064, 0.917, 4.486], [7.491, 0.223, 3.764], [7.867, 2.362, 1.915], [6.917, 5.218, 5.867], [1.453, 3.441, 8.828], [9.18, 4.257, 6.106], [10.122, 9.762, 5.108], [9.58, 0.841, 10.329], [0.821, 8.523, 10.239], [4.499, 9.086, 3.86], [1.707, 3.511, 3.947], [6.612, 2.457, 6.62], [9.61, 6.834, 5.642], [6.724, 1.291, 8.992], [4.241, 4.119, 6.395], [1.955, 6.66, 4.753], [5.764, 9.445, 9.227], [1.123, 5.648, 0.56], [10.312, 8.119, 7.674], [6.733, 3.729, 0.248], [4.89, 5.063, 1.677], [4.755, 1.015, 4.297], [2.162, 0.322, 2.009], [9.434, 1.726, 5.253], [9.113, 5.884, 0.168]], "Ti": [[7.668, 3.875, 7.176], [5.044, 2.484, 5.627], [8.396, 1.963, 3.633], [10.253, 0.497, 6.491], [0.55, 1.624, 0.985], [8.708, 7.456, 7.16], [3.067, 7.66, 3.497], [2.677, 4.721, 8.1], [5.45, 5.705, 6.894]], "Zr": [[7.034, 8.863, 0.263], [7.26, 5.444, 9.869], [1.393, 7.136, 6.635], [2.568, 9.426, 0.395], [3.092, 4.947, 4.728], [10.373, 4.751, 9.462], [4.994, 0.868, 10.098], [10.308, 7.413, 1.29], [2.296, 1.449, 8.356], [6.049, 3.498, 2.289]]}}, "structure_relaxed_by_dft": {"cubic_cell_side_angstrom": 10.468, "positions_angstrom": {"Hf": [[5.863, 6.77, 2.663], [8.263, 8.887, 4.219], [6.927, 10.267, 7.591], [2.965, 1.966, 3.006], [8.525, 5.458, 4.35], [0.337, 3.246, 5.405], [3.589, 10.066, 5.413], [5.607, 10.409, 2.668], [9.956, 9.615, 9.206], [0.843, 9.871, 3.385], [8.021, 2.171, 10.4], [3.266, 5.95, 0.705], [0.637, 4.418, 2.248], [4.293, 8.325, 8.214]], "O": [[2.067, 8.775, 4.66], [2.427, 5.544, 2.619], [1.113, 5.991, 8.185], [6.829, 2.843, 4.19], [8.043, 8.828, 8.707], [7.122, 5.131, 2.852], [5.192, 9.608, 6.673], [3.466, 10.19, 9.076], [10.234, 1.061, 2.575], [3.8, 1.453, 6.546], [5.923, 6.946, 8.135], [8.899, 0.462, 7.641], [0.954, 1.954, 6.76], [3.388, 7.655, 9.892], [4.025, 7.459, 1.886], [9.709, 8.678, 2.855], [6.39, 6.965, 0.514], [7.316, 7.136, 4.141], [6.729, 8.696, 2.372], [0.917, 10.339, 7.882], [10.037, 3.318, 0.632], [9.939, 6.022, 2.832], [8.683, 3.438, 8.758], [7.713, 8.899, 6.206], [1.634, 8.232, 2.167], [4.763, 1.793, 1.738], [3.849, 2.297, 9.261], [6.256, 4.402, 8.165], [4.317, 3.386, 3.794], [8.563, 5.921, 8.173], [3.557, 6.371, 7.043], [6.825, 0.413, 0.849], [2.759, 8.807, 6.964], [9.603, 3.689, 3.62], [8.962, 8.702, 0.454], [1.887, 4.322, 6.284], [1.533, 0.709, 10.177], [1.889, 2.854, 1.505], [3.681, 5.044, 9.425], [4.543, 9.821, 0.998], [4.468, 6.395, 4.216], [2.07, 0.837, 4.484], [7.46, 0.248, 3.787], [7.811, 2.389, 1.955], [6.95, 5.208, 5.927], [1.386, 3.492, 8.838], [9.226, 4.279, 6.1], [10.089, 9.721, 5.099], [9.523, 0.85, 10.308], [0.837, 8.488, 10.215], [4.378, 9.061, 3.785], [1.694, 3.48, 3.887], [6.699, 2.185, 6.597], [9.455, 6.933, 5.549], [6.715, 1.382, 9.022], [4.487, 4.058, 6.224], [1.822, 6.441, 4.774], [5.779, 9.502, 9.155], [1.078, 5.638, 0.519], [10.266, 8.163, 7.603], [6.759, 3.827, 0.25], [4.854, 5.075, 1.619], [4.74, 0.992, 4.253], [2.189, 0.28, 2.02], [9.424, 1.722, 5.238], [9.002, 5.906, 0.164]], "Ti": [[7.703, 3.719, 7.129], [5.129, 2.397, 5.569], [8.347, 1.964, 3.663], [10.262, 0.474, 6.487], [0.516, 1.613, 0.965], [8.66, 7.492, 7.139], [2.965, 7.514, 3.467], [2.523, 4.785, 8.083], [5.468, 5.572, 6.967]], "Zr": [[7.017, 8.908, 0.252], [7.121, 5.566, 9.748], [1.456, 7.37, 6.515], [2.586, 9.39, 0.404], [3.148, 4.859, 4.717], [10.251, 4.812, 9.389], [4.986, 0.93, 10.095], [10.24, 7.391, 1.281], [2.315, 1.456, 8.322], [6.007, 3.534, 2.273]]}}, "run_times": ["melt and quench on the learned potential PET-MAD-S 1.6 (with VASP's single points, to correct its pressure), 6 runs (99 to 102 atoms): 7,162 to 9,526 s each on 4 vCPUs (AMD EPYC).", "r²SCAN+rVV10 relaxation in VASP, 6 runs (99 to 102 atoms): 422 to 8,548 s each on 16 vCPUs (AMD EPYC, Intel Xeon).", "r²SCAN response to a field in VASP, 4 runs (99 to 102 atoms): 1,162 to 2,145 s each on 16 vCPUs (AMD EPYC, Intel Xeon).", "r²SCAN+rVV10 force constants in VASP, 4 runs (99 to 102 atoms): 723 to 1,431 s each on 16 vCPUs (AMD EPYC, Intel Xeon).", "r²SCAN+rVV10 elastic constants in VASP, 5 runs (99 to 102 atoms): 1,148 to 2,291 s each on 16 vCPUs (AMD EPYC, Intel Xeon).", "HSE06 levels in VASP, 4 runs (99 to 102 atoms): 243 to 304 s each on 16 vCPUs (AMD EPYC, Intel Xeon).", "r²SCAN optical spectrum in VASP, 4 runs (99 to 102 atoms): 908 to 1,169 s each on 16 vCPUs (AMD EPYC).", "r²SCAN+rVV10 elastic constants in VASP, with no result: 1,570 s on 16 vCPUs (AMD EPYC)."]}